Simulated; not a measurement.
{"formula": "ScNbMo14", "space_group": "Cmmm", "property": "electric field gradients and quadrupole couplings", "method": {"name": "r²SCAN", "program": "dft", "known_error": "In our tests on 74 crystals, 83 quadrupole couplings of various elements lay typically 10% from the measured ones, and within 25% four times in five, though small ones can be far off."}, "caution": "Some of these results are doubtful; see the notes after them.", "values": {"sites": null}, "structure": {"cell": {"a": 6.335, "b": 8.984, "c": 8.972}, "sites": [["Sc", "2a", 0, 0, 0], ["Nb", "2b", 0.5, 0, 0], ["Mo", "2c", 0.5, 0, 0.5], ["Mo", "2d", 0, 0, 0.5], ["Mo", "4e", 0.25, 0.25, 0], ["Mo", "4f", 0.25, 0.25, 0.5], ["Mo", "8n", 0, 0.2489, 0.2513], ["Mo", "8o", 0.2517, 0, 0.2584]], "relaxed_in": "r²SCAN", "starting_structure": "a calculated one from the Alexandria database"}, "ground_state": {"method": "r²SCAN", "program": "dft", "energy_above_hull_meV_per_atom": 27, "magnetic_order": "none"}, "notes_on_the_results": {"notes": ["The gradients are for atoms at rest. Vzz is the tensor's principal value of largest size, in 10²¹ V/m², and η its asymmetry. C_Q is the size of eQVzz/h, for ⁹³Nb, which has spin 9/2 and Q = −320 mb (Stone, IAEA, INDC(NDS)-0833, 2021). A site's number counts its element's sites in the structure's order. None is given as a value, since a gradient at Nb didn't settle.", "The gradient at Nb didn't settle, since its Vzz of about +0.51 changes by 0.21 on a coarser mesh of k-points.", "Vzz at other sites: Sc −0.37, Mo1 +1.32, Mo2 −0.20 (with η = 0.86, so of unsure sign), Mo3 +4.88, Mo4 +1.15, Mo5 +0.60, Mo6 +2.80. Vzz at Mo2 and Mo5 is unsure, since it changes much with the k-points.", "At another element's site that isn't called unsure, a coarser mesh of k-points may change the gradient by up to a quarter, or by 0.04 × 10²¹ V/m² where it is small."]}, "run_times": {"this_property": ["r²SCAN single point with electric field gradients, 2 runs (16 atoms): 12 s (360 k-points) and 22 s (768 k-points) on 16 vCPUs (AMD EPYC)."]}}